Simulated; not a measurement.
{"material": "LaScO₃/La₀.₅Bi₀.₅Sc₀.₂₅In₀.₇₅O₃ on La₀.₅Bi₀.₅Sc₀.₂₅In₀.₇₅O₃(001)", "family": "junctions of perovskite oxides", "design": {"substrate": "La0.5Bi0.5Sc0.25In0.75O3", "face": "001", "first": "LaScO3", "second": "La0.5Bi0.5Sc0.25In0.75O3"}, "junction": "LaScO₃/La₀.₅Bi₀.₅Sc₀.₂₅In₀.₇₅O₃ on La₀.₅Bi₀.₅Sc₀.₂₅In₀.₇₅O₃(001)", "structure": "perovskite", "substrate": "La₀.₅Bi₀.₅Sc₀.₂₅In₀.₇₅O₃", "face": "(001)", "method": {"program": "dft", "version": "0.2.0 for most permittivities and relaxations of superlattices", "settings": "PAW at 520 eV. Each layer is relaxed in r²SCAN as a strained bulk crystal. Its band edges are those of a dielectric-dependent hybrid, which is PBE0 with its share of exact exchange set once to the inverse of the layer's electronic permittivity in r²SCAN. r²SCAN adds the shifts from a finer k-mesh and from spin–orbit coupling. The potentials at the atoms of an r²SCAN superlattice line up the two layers, whose middles are held while the interfaces relax, and the barriers are the mean of its two interfaces'."}, "check_against_measurements": {"summary": "The barrier for holes was compared with five measured junctions (Schafranek et al., 2011; Treske et al., 2015; Baniecki et al., 2017; Kim et al., 2019; Hoffmann et al., 2026), which are too few for a verdict. Two of the five are photoemission values that their authors think 0.3 and 0.4 eV too small, and two more junctions were left out since laboratories disagree. Its mean error was 0.58 eV in a value, more than the measured values' mean size of 0.34 eV, and 0.43 eV in a change between two junctions, which beats predicting no change (0.73 eV) only through one of the five. Two barriers calculated as 1.1 eV were measured as 0.16 and 0.30 eV, and one calculated as −0.54 eV as 0.15 eV. HSE06, which hadn't been chosen beforehand, did better on the same five, with 0.37 eV in a value and 0.16 eV in a change. The barrier for electrons did worse than predicting no change, with a mean error of 1.2 eV on six junctions, whose values were derived from valence offsets and gaps, or from tunnelling fits that their authors call underestimates (Kim et al., 2017 and 2019; Cho et al., 2021). Alloys and the gaps are unchecked.", "properties": {"barrier for holes": {"bar": "missed, with too few cases, an error in a change of 0.43 eV, against a bar of 0.35 and 0.73 for predicting no change, and an error in a value of 0.58 eV, against a bar of 0.17", "least_change_taken_as_resolved": "0.75 eV"}}, "failed": {"barrier for electrons": "an error in a change of 0.83 eV, against a bar of 0.13 and 0.27 for predicting no change"}}, "warnings": "An alloy is one small ordered cell, the interfaces are undoped, and the atoms don't vibrate. Whether a layer could be grown, or would relax its strain, separate or take another structure, is untested. Each bulk layer keeps a centre of inversion, so a ferroelectric is calculated unpolarised. The superlattice's free planes can polarise. In five junctions with a titanate, barring their moves in the plane changed the r²SCAN line-up by up to 0.05 eV. Relaxed in the DFT code's r²SCAN, eleven alloys' lattice constants lay from 0.1% below to 0.8% above the interpolated ones, so an alloy's strains can be out by that much. Two B cations in equal amounts are in rock-salt order, whose gap may be far from a random alloy's. The layers share an AO plane at one interface and a BO₂ plane at the other, and the barriers are the mean of the two. Those planes leave no charge even where the cations' valences differ, so any electron gas is left out.", "definitions": "The barrier for electrons is the second layer's conduction edge less the first's, and that for holes is the first's valence edge less the second's. Of the four methods, the last is the result, and the only one that the check against measurements speaks of. The substrate only sets the lattice in the plane. Strain is positive under tension, against a lattice that in an alloy is interpolated linearly between calculated ones.", "barriers_from_the_first_layer_into_the_second_eV": {"r²SCAN": {"electrons": -0.338, "holes": -0.478}, "HSE06": {"electrons": -0.766, "holes": -0.655}, "dielectric-dependent hybrid": {"electrons": -0.783, "holes": -0.738}, "that hybrid with spin–orbit coupling": {"electrons": -1.452, "holes": -0.711}}, "calculated_alignment": "straddling (type I)", "layers": [{"material": "LaScO₃", "is_an_ordered_model_of_an_alloy": false, "strains_along_the_cell_vectors_in_the_plane_percent": [0.99, 0.99], "principal_strains_in_the_plane_percent": [0.99, 0.99], "strain_along_the_growth_percent": -0.9, "mean_bonds_A": {"Sc–O": 2.114}, "mean_B_O_B_angles_degrees": {"in the plane": 149.6, "across the plane": 146.2}, "electronic_permittivity_r2scan": 4.63, "share_of_exact_exchange": 0.216, "orbitals_of_the_edges_r2scan": {"valence": {"O 2p": 0.959, "La 5p": 0.011, "La 5d": 0.02, "La 4f": 0.006}, "conduction": {"O 2p": 0.021, "Sc 3d": 0.629, "La 5d": 0.096, "La 4f": 0.254}}, "gap_eV": {"r²SCAN": 4.404, "HSE06": 5.74, "dielectric-dependent hybrid": 6.137, "that hybrid with spin–orbit coupling": 6.122}, "structure_before_relaxing_A": {"symbols": ["O", "O", "O", "O", "O", "O", "O", "O", "O", "O", "O", "O", "Sc", "Sc", "Sc", "Sc", "La", "La", "La", "La"], "cell": [[5.79, 0.0, 0.0], [0.0, 5.79, 0.0], [0.0, 0.0, 8.059019]], "positions": [[1.30275, 1.59225, -0.201493], [4.19775, 1.30275, 0.201493], [1.59225, 4.48725, -0.201493], [4.48725, 4.19775, 0.201493], [0.289475, 0.0, 2.014755], [2.605525, 2.895, 2.014755], [1.30275, 1.59225, 4.231002], [4.19775, 1.30275, 3.828017], [1.59225, 4.48725, 4.231002], [4.48725, 4.19775, 3.828017], [-0.289475, 0.0, 6.044265], [3.184475, 2.895, 6.044265], [0.0, 0.0, 0.0], [2.895, 2.895, 0.0], [0.0, 0.0, 4.02951], [2.895, 2.895, 4.02951], [2.895, 0.0, 2.014755], [0.0, 2.895, 2.014755], [2.895, 0.0, 6.044265], [0.0, 2.895, 6.044265]]}, "structure_after_relaxing_A": {"symbols": ["O", "O", "O", "O", "O", "O", "O", "O", "O", "O", "O", "O", "Sc", "Sc", "Sc", "Sc", "La", "La", "La", "La"], "cell": [[5.79, 0.0, 0.0], [0.0, 5.79, 0.0], [0.0, 0.0, 8.034045]], "positions": [[1.193937, 1.709937, 7.614118], [4.088937, 1.185063, 0.419928], [1.701063, 4.604937, 7.614118], [4.596063, 4.080063, 0.419928], [0.579324, 0.189386, 2.008511], [2.315676, 3.084386, 2.008511], [1.193937, 1.709937, 4.43695], [4.088937, 1.185063, 3.597095], [1.701063, 4.604937, 4.43695], [4.596063, 4.080063, 3.597095], [5.210676, -0.189386, 6.025534], [3.474324, 2.705614, 6.025534], [0.0, 0.0, -0.0], [2.895, 2.895, -0.0], [0.0, 0.0, 4.017023], [2.895, 2.895, 4.017023], [2.945568, -0.238432, 2.008511], [-0.050568, 2.656568, 2.008511], [2.844432, 0.238432, 6.025534], [0.050568, 3.133432, 6.025534]]}}, {"material": "La₀.₅Bi₀.₅Sc₀.₂₅In₀.₇₅O₃", "is_an_ordered_model_of_an_alloy": true, "strains_along_the_cell_vectors_in_the_plane_percent": [0.0, 0.0], "principal_strains_in_the_plane_percent": [0.0, 0.0], "strain_along_the_growth_percent": 0.27, "mean_bonds_A": {"In–O": 2.174, "Sc–O": 2.122}, "mean_B_O_B_angles_degrees": {"in the plane": 143.2, "across the plane": 142.4}, "electronic_permittivity_r2scan": 5.15, "share_of_exact_exchange": 0.194, "orbitals_of_the_edges_r2scan": {"valence": {"O 2p": 0.834, "La 5d": 0.01, "Bi 6s": 0.134, "Bi 6p": 0.006}, "conduction": {"O 2s": 0.072, "O 2p": 0.14, "In 5p": 0.039, "Sc 3d": 0.098, "La 5d": 0.052, "La 4f": 0.01, "Bi 6s": 0.006, "Bi 6p": 0.577}}, "gap_eV": {"r²SCAN": 3.588, "HSE06": 4.319, "dielectric-dependent hybrid": 4.615, "that hybrid with spin–orbit coupling": 3.959}, "structure_before_relaxing_A": {"symbols": ["O", "O", "O", "O", "O", "O", "O", "O", "O", "O", "O", "O", "In", "In", "In", "Sc", "La", "Bi", "La", "Bi"], "cell": [[5.79, 0.0, 0.0], [0.0, 5.79, 0.0], [0.0, 0.0, 8.189]], "positions": [[1.30275, 1.59225, -0.204707], [4.19775, 1.30275, 0.204707], [1.59225, 4.48725, -0.204707], [4.48725, 4.19775, 0.204707], [0.289525, 0.0, 2.04725], [2.605475, 2.895, 2.04725], [1.30275, 1.59225, 4.299207], [4.19775, 1.30275, 3.889793], [1.59225, 4.48725, 4.299207], [4.48725, 4.19775, 3.889793], [-0.289525, 0.0, 6.14175], [3.184525, 2.895, 6.14175], [0.0, 0.0, 0.0], [2.895, 2.895, 0.0], [0.0, 0.0, 4.0945], [2.895, 2.895, 4.0945], [2.895, 0.0, 2.04725], [0.0, 2.895, 2.04725], [2.895, 0.0, 6.14175], [0.0, 2.895, 6.14175]]}, "structure_after_relaxing_A": {"symbols": ["O", "O", "O", "O", "O", "O", "O", "O", "O", "O", "O", "O", "In", "In", "In", "Sc", "La", "Bi", "La", "Bi"], "cell": [[5.79, 0.0, 0.0], [0.0, 5.79, 0.0], [-0.02605, 0.005594, 8.211344]], "positions": [[1.078563, 1.790715, 7.644735], [3.951857, 1.086484, 0.391295], [1.812093, 4.70911, 7.820049], [4.685387, 4.004879, 0.566609], [0.610224, 0.240483, 2.05819], [2.182142, 3.103547, 2.087191], [1.140411, 1.790286, 4.628097], [3.941883, 1.136788, 3.71601], [1.822068, 4.658806, 4.495333], [4.623539, 4.005309, 3.583246], [5.153727, -0.234889, 6.153154], [3.581808, 2.692047, 6.124152], [-0.0, 0.0, -0.0], [2.895, 2.895, -0.0], [-0.013025, 0.002797, 4.105672], [2.881975, 2.897797, 4.105672], [2.932896, -0.254613, 2.061335], [-0.069026, 2.700063, 2.083884], [2.831055, 0.260207, 6.150009], [0.042976, 3.095531, 6.127459]]}}], "superlattice": {"thicknesses_A": {"La₀.₅Bi₀.₅Sc₀.₂₅In₀.₇₅O₃": 22.6, "LaScO₃": 26.1}, "atoms_held": [1, 3, 6, 8, 11, 14, 17, 20, 23, 26, 29, 31, 34, 36, 39, 42, 45, 48, 51, 53, 56, 59, 63, 66, 70, 73, 76, 79, 82, 85, 89, 92, 95, 98, 102, 105, 108, 111, 115, 118], "structure_before_relaxing_A": {"symbols": ["O", "O", "O", "O", "O", "O", "O", "O", "O", "O", "O", "O", "O", "O", "O", "O", "O", "O", "O", "O", "O", "O", "O", "O", "O", "O", "O", "O", "O", "O", "O", "O", "O", "In", "In", "In", "In", "In", "In", "In", "In", "Sc", "Sc", "Sc", "La", "La", "La", "Bi", "Bi", "Bi", "La", "La", "Bi", "Bi", "Bi", "O", "O", "O", "O", "O", "O", "O", "O", "O", "O", "O", "O", "O", "O", "O", "O", "O", "O", "O", "O", "O", "O", "O", "O", "O", "O", "O", "O", "O", "O", "O", "O", "O", "O", "O", "O", "O", "O", "O", "Sc", "Sc", "Sc", "Sc", "Sc", "Sc", "Sc", "Sc", "Sc", "Sc", "Sc", "Sc", "Sc", "La", "La", "La", "La", "La", "La", "La", "La", "La", "La", "La", "La", "La"], "cell": [[5.79, 0.0, 0.0], [0.0, 5.79, 0.0], [-0.071638, 0.015384, 48.691842]], "positions": [[1.032975, 1.800504, 48.125233], [1.078563, 1.790715, 7.644735], [1.052513, 1.796309, 15.856079], [3.925807, 1.092078, 8.602639], [3.899757, 1.097672, 16.813983], [1.766505, 4.718899, 48.300547], [1.812093, 4.70911, 7.820049], [1.786043, 4.714704, 16.031393], [4.659337, 4.010473, 8.777953], [4.633287, 4.016067, 16.989297], [0.610224, 0.240483, 2.05819], [0.584174, 0.246077, 10.269534], [0.558124, 0.251671, 18.480878], [2.182142, 3.103547, 2.087191], [2.156092, 3.109141, 10.298535], [2.130042, 3.114735, 18.509879], [1.140411, 1.790286, 4.628097], [1.114361, 1.79588, 12.839441], [1.088311, 1.801474, 21.050785], [3.941883, 1.136788, 3.71601], [3.915833, 1.142382, 11.927354], [3.889783, 1.147976, 20.138698], [1.822068, 4.658806, 4.495333], [1.796018, 4.6644, 12.706677], [1.769968, 4.669994, 20.918021], [4.623539, 4.005309, 3.583246], [4.597489, 4.010903, 11.79459], [4.571439, 4.016497, 20.005934], [5.153727, 5.555111, 6.153154], [5.127677, 5.560705, 14.364498], [3.581808, 2.692047, 6.124152], [3.555758, 2.697641, 14.335496], [3.529708, 2.703235, 22.54684], [-0.0, -0.0, 0.0], [5.76395, 0.005594, 8.211344], [5.7379, 0.011188, 16.422688], [2.86895, 2.900594, 8.211344], [2.8429, 2.906188, 16.422688], [5.776975, 0.002797, 4.105672], [5.750925, 0.008391, 12.317016], [5.724875, 0.013985, 20.52836], [2.881975, 2.897797, 4.105672], [2.855925, 2.903391, 12.317016], [2.829875, 2.908985, 20.52836], [2.932896, 5.535387, 2.061335], [2.906846, 5.540981, 10.272679], [2.880796, 5.546575, 18.484023], [5.720974, 2.700063, 2.083884], [5.694924, 2.705657, 10.295228], [5.668874, 2.711251, 18.506572], [2.831055, 0.260207, 6.150009], [2.805005, 0.265801, 14.361353], [0.042976, 3.095531, 6.127459], [0.016926, 3.101125, 14.338803], [-0.009124, 3.106719, 22.550147], [1.1223, 1.72532, 24.16978], [1.1223, 1.72532, 32.203825], [1.1223, 1.72532, 40.23787], [4.0173, 1.200446, 25.009635], [4.0173, 1.200446, 33.04368], [4.0173, 1.200446, 41.077725], [4.088937, 1.185063, 0.419928], [1.629426, 4.62032, 24.16978], [1.629426, 4.62032, 32.203825], [1.629426, 4.62032, 40.23787], [4.524426, 4.095447, 25.009635], [4.524426, 4.095447, 33.04368], [4.524426, 4.095447, 41.077725], [4.596063, 4.080063, 0.419928], [0.507686, 0.20477, 26.598218], [0.507686, 0.20477, 34.632263], [0.507686, 0.20477, 42.666308], [2.244038, 3.099769, 26.598218], [2.244038, 3.099769, 34.632263], [2.244038, 3.099769, 42.666308], [1.1223, 1.72532, 29.026657], [1.1223, 1.72532, 37.060702], [1.1223, 1.72532, 45.094747], [4.0173, 1.200446, 28.186802], [4.0173, 1.200446, 36.220847], [4.0173, 1.200446, 44.254892], [1.629426, 4.62032, 29.026657], [1.629425, 4.62032, 37.060702], [1.629425, 4.62032, 45.094747], [4.524426, 4.095447, 28.186802], [4.524426, 4.095447, 36.220847], [4.524426, 4.095447, 44.254892], [5.139039, 5.615998, 22.581196], [5.139039, 5.615998, 30.615241], [5.139039, 5.615998, 38.649286], [5.139039, 5.615998, 46.683331], [3.402686, 2.720998, 30.615241], [3.402686, 2.720997, 38.649286], [3.402686, 2.720998, 46.683331], [5.718362, 0.015384, 24.589707], [5.718362, 0.015384, 32.623752], [5.718362, 0.015384, 40.657797], [2.823362, 2.910384, 24.589707], [2.823362, 2.910384, 32.623752], [2.823362, 2.910384, 40.657797], [2.895, 2.895, -0.0], [5.718362, 0.015384, 28.60673], [5.718362, 0.015384, 36.640775], [5.718362, 0.015384, 44.67482], [2.823362, 2.910384, 28.60673], [2.823362, 2.910384, 36.640775], [2.823362, 2.910384, 44.67482], [2.87393, 5.566952, 26.598218], [2.87393, 5.566952, 34.632263], [2.87393, 5.566952, 42.666308], [5.667794, 2.671952, 26.598218], [5.667794, 2.671952, 34.632263], [5.667795, 2.671952, 42.666308], [2.772794, 0.253816, 22.581196], [2.772794, 0.253816, 30.615241], [2.772794, 0.253816, 38.649286], [2.772794, 0.253816, 46.683331], [-0.021069, 3.148816, 30.615241], [-0.021069, 3.148816, 38.649286], [-0.021069, 3.148816, 46.683331]]}, "structure_after_relaxing_A": {"symbols": ["O", "O", "O", "O", "O", "O", "O", "O", "O", "O", "O", "O", "O", "O", "O", "O", "O", "O", "O", "O", "O", "O", "O", "O", "O", "O", "O", "O", "O", "O", "O", "O", "O", "In", "In", "In", "In", "In", "In", "In", "In", "Sc", "Sc", "Sc", "La", "La", "La", "Bi", "Bi", "Bi", "La", "La", "Bi", "Bi", "Bi", "O", "O", "O", "O", "O", "O", "O", "O", "O", "O", "O", "O", "O", "O", "O", "O", "O", "O", "O", "O", "O", "O", "O", "O", "O", "O", "O", "O", "O", "O", "O", "O", "O", "O", "O", "O", "O", "O", "O", "Sc", "Sc", "Sc", "Sc", "Sc", "Sc", "Sc", "Sc", "Sc", "Sc", "Sc", "Sc", "Sc", "La", "La", "La", "La", "La", "La", "La", "La", "La", "La", "La", "La", "La"], "cell": [[5.79, 0.0, 0.0], [0.0, 5.79, 0.0], [-0.071638, 0.015384, 48.691842]], "positions": [[1.133613, 1.749188, 48.227967], [1.078563, 1.790715, 7.644735], [1.053676, 1.795539, 15.856026], [3.925807, 1.092078, 8.602639], [3.900943, 1.097821, 16.817407], [1.688746, 4.614753, 48.276557], [1.812093, 4.70911, 7.820049], [1.786296, 4.714405, 16.032868], [4.659337, 4.010473, 8.777953], [4.635421, 4.015099, 16.990722], [0.605754, 0.213836, 2.082504], [0.584174, 0.246077, 10.269534], [0.55949, 0.254528, 18.487297], [2.205902, 3.109724, 2.071164], [2.156092, 3.109141, 10.298535], [2.125666, 3.114695, 18.515296], [1.141013, 1.790935, 4.629013], [1.114361, 1.79588, 12.839441], [1.093137, 1.799474, 21.078864], [3.934692, 1.1313, 3.719634], [3.915833, 1.142382, 11.927354], [3.883916, 1.142991, 20.148359], [1.824208, 4.659817, 4.497017], [1.796018, 4.6644, 12.706677], [1.773451, 4.671602, 20.927589], [4.622769, 4.005239, 3.560062], [4.597489, 4.010903, 11.79459], [4.566569, 4.019492, 20.006397], [5.150863, 5.552606, 6.155158], [5.127677, 5.560705, 14.364498], [3.584401, 2.693284, 6.121229], [3.555758, 2.697641, 14.335496], [3.499835, 2.710965, 22.558313], [-0.005303, 0.017619, 0.040961], [5.76395, 0.005594, 8.211344], [5.739185, 0.012199, 16.425475], [2.86895, 2.900594, 8.211344], [2.842162, 2.905516, 16.426302], [5.771683, 0.004359, 4.115172], [5.750925, 0.008391, 12.317016], [5.728145, 0.007671, 20.534154], [2.87799, 2.899293, 4.094842], [2.855925, 2.903391, 12.317016], [2.835496, 2.907544, 20.542618], [2.927511, 5.543195, 2.066497], [2.906846, 5.540981, 10.272679], [2.882863, 5.54488, 18.489031], [5.72516, 2.72163, 2.058627], [5.694924, 2.705657, 10.295228], [5.667913, 2.71411, 18.510614], [2.828146, 0.263824, 6.149338], [2.805005, 0.265801, 14.361353], [0.043717, 3.09376, 6.128527], [0.016926, 3.101125, 14.338803], [0.006892, 3.062315, 22.591063], [1.068104, 1.79235, 24.124359], [1.1223, 1.72532, 32.203825], [1.121262, 1.727358, 40.238136], [4.001815, 1.202619, 25.001869], [4.0173, 1.200446, 33.04368], [4.016197, 1.202544, 41.078], [3.955517, 1.118083, 0.404365], [1.704736, 4.689294, 24.234593], [1.629426, 4.62032, 32.203825], [1.628735, 4.622445, 40.2392], [4.5159, 4.117205, 25.051498], [4.524426, 4.095447, 33.04368], [4.522934, 4.098062, 41.076968], [4.65263, 3.97597, 0.510332], [0.506403, 0.227807, 26.581855], [0.507686, 0.20477, 34.632263], [0.503924, 0.208933, 42.666115], [2.253756, 3.073387, 26.585947], [2.244038, 3.099769, 34.632263], [2.242918, 3.102673, 42.667832], [1.128206, 1.722875, 29.025468], [1.1223, 1.72532, 37.060702], [1.118669, 1.728144, 45.093447], [4.026946, 1.203399, 28.190128], [4.0173, 1.200446, 36.220847], [4.016287, 1.210832, 44.258425], [1.634332, 4.620369, 29.011881], [1.629425, 4.62032, 37.060702], [1.617504, 4.619562, 45.087931], [4.531251, 4.093274, 28.19005], [4.524426, 4.095447, 36.220847], [4.514325, 4.104883, 44.246456], [5.137981, 5.637887, 22.584306], [5.143577, 5.615167, 30.612052], [5.139039, 5.615998, 38.649286], [5.117699, 5.589567, 46.672012], [3.402426, 2.719901, 30.614051], [3.402686, 2.720997, 38.649286], [3.402985, 2.740654, 46.702928], [5.710548, -0.012748, 24.573022], [5.718362, 0.015384, 32.623752], [5.716917, 0.018003, 40.657489], [2.851649, 2.937822, 24.587591], [2.823362, 2.910384, 32.623752], [2.8224, 2.912156, 40.659083], [2.868558, 2.872638, 0.022603], [5.720466, 0.0147, 28.602318], [5.718362, 0.015384, 36.640775], [5.713287, 0.020049, 44.669033], [2.828986, 2.908635, 28.602464], [2.823362, 2.910384, 36.640775], [2.82108, 2.917654, 44.680432], [2.872159, 5.569341, 26.595453], [2.87393, 5.566952, 34.632263], [2.872223, 5.569687, 42.667424], [5.670493, 2.662917, 26.599666], [5.667794, 2.671952, 34.632263], [5.666277, 2.677414, 42.66684], [2.79771, 0.25708, 22.573515], [2.773817, 0.253535, 30.612262], [2.772794, 0.253816, 38.649286], [2.757427, 0.266068, 46.682465], [-0.02062, 3.147104, 30.611825], [-0.021069, 3.148816, 38.649286], [-0.02147, 3.162566, 46.678912]]}}, "run_times": ["r²SCAN relaxation of a strained layer in the DFT code, 4 runs (20 atoms): 83 to 131 s each on 16 vCPUs (Intel Xeon).", "r²SCAN bands and permittivity of a strained layer in the DFT code, 2 runs (20 atoms): 117 to 293 s each on 16 vCPUs (Intel Xeon).", "r²SCAN, HSE06, dielectric-dependent hybrid and spin–orbit levels of a strained layer in the DFT code, 2 runs (20 atoms): 198 to 235 s each on 16 vCPUs (AMD EPYC, Intel Xeon).", "r²SCAN relaxation of the superlattice (120 atoms): 309 s on 16 vCPUs (Intel Xeon)."]}